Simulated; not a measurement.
{"formula": "MgHgZn2S4", "space_group": "I-42m", "property": "point defect", "of": {"defect": "Zn vacancy"}, "method": {"name": "HSE06 supercell at one k-point, with the atoms held where r²SCAN left them after a search in PBEsol, and corrected for its size", "program": "VASP 6.6.1, with our DFT code for the band gap and the permittivities, and pydefect 0.10.1 for the correction", "known_error": "This sort of defect wasn't checked systematically, but donors' levels deeper than 0.1 eV were 0.3 eV from measured ones on average, and anion vacancies' 0.5 eV; it binds localised holes less deeply than our study in r²SCAN, by up to 2 eV in the widest gaps."}, "notes": ["VASP then ran HSE06 on six of the defect's structures and on the perfect cell, with the atoms held. Those are the states that were stable in r²SCAN or might become so, and the hybrid hasn't tested any other charge. The valence-band top is the perfect cell's highest level, moved by r²SCAN's step from its k-point to the true top, and the gap of 2.7 eV is HSE06's by our DFT code. These values leave out spin–orbit coupling, which hardly changes the ground state's gap.", "Only the nearest neighbours are listed, so longer bonds may be left out.", "The remaining notes are on the crystal's structure and ground state.", "The gap in r²SCAN is typically 20 to 30% too narrow, by our tests."], "caution": "Some of these results are doubtful; see the notes after them.", "structure": {"cell": {"a": 5.544, "c": 11.337}, "sites": [["Mg", "2a", 0, 0, 0], ["Hg", "2b", 0, 0, 0.5], ["Zn", "4d", 0, 0.5, 0.25], ["S", "8i", 0.2406, 0.2406, 0.1358]], "relaxed_in": "r²SCAN", "starting_structure": "a calculated one from the Alexandria database"}, "values": {"host_band_gap_eV": 2.68, "stable_charges": null, "transition_levels": [{"charges": "+4/+2", "above_valence_band_eV": 0.04, "below_conduction_band_eV": 2.64}, {"charges": "+2/0", "above_valence_band_eV": 0.78, "below_conduction_band_eV": 1.9}, {"charges": "0/-2", "above_valence_band_eV": null, "below_conduction_band_eV": null}]}, "ground_state": {"method": "r²SCAN", "program": "our DFT code", "energy_above_hull_meV_per_atom": 31, "magnetic_order": "none"}, "notes_on_the_results": {"notes": ["Charges from +4 to −2 were calculated, in a supercell of 48 atoms whose images lie 10.4 Å apart. There, at one mean-value k-point, away from Γ, VASP relaxed 40 defect structures with PBEsol, and then, with r²SCAN, the best at each charge that the defect held. A relaxation stops, often at its first step in the second functional, once it is predicted to gain under 4 meV more in the first or 8 meV in the second, and that gain is counted. One that runs out of steps may have up to 50 meV left. The size correction (after Kumagai and Oba) uses a static permittivity of 9.9.", "A hybrid can put a charge's structures and spins in another order than r²SCAN does, and tends to favour bonds between anions. So any other one that r²SCAN had relaxed was to be repeated too, if by r²SCAN's differences of energy it would come within 0.2 eV of being stable in HSE06, within 0.5 eV at a charge that HSE06 hadn't yet run, or within 0.8 eV where it has more such bonds than r²SCAN's choice. One such state at a charge of +1 was left out, since r²SCAN holds its carriers only loosely. It may be stable all the same. No other came so near.", "The level (+4/+2) lies 0.04 eV above the valence-band top and 2.64 eV below the conduction-band bottom. It takes more than one electron at once, but a charge between may be stable, so a negative U isn't shown. (+2/0) lies 0.78 eV above the valence-band top and 1.90 eV below the conduction-band bottom. It takes more than one electron at once, but a charge between may be stable, so a negative U isn't shown.", "At a charge of −2, its 4 nearest S (at first 2.35 Å away) move about 0.05 Å inwards. At a charge of 0, its 4 nearest S (at first 2.35 Å away) move by up to 0.6 Å inwards, and two S have formed a bond of 2.09 Å. At a charge of +2, one S atom nearby moves 2.3 Å, into the empty site, and then has 2 S at 2.08 to 2.10 Å. At a charge of +4, one S atom nearby moves 2.1 Å, into the empty site, and then has 2 S at 1.98 to 2.11 Å, while one other S atom moves 1.9 Å towards the site, and 4 atoms have between them formed 3 S–S bonds of 1.98 to 2.11 Å.", "With self-interaction taken out, the study in r²SCAN traps a hole 1.20 eV from the valence-band top, at a charge of −1. Methods can differ by half an eV or more on such a carrier, even on one structure.", "At a charge of 0 or above, the vacancy's holes can bond the anions around it in many ways. So further starting structures brought those anions together, or moved one towards the empty site. The most promising new structures, if any, were also relaxed in r²SCAN, and count where it finds them clearly lower. A still lower one isn't ruled out. That near the valence-band top, and at so high a charge, (+4/+2) may not lie in the gap at all, given the error of the correction for the cell's size.", "The study in r²SCAN has these doubts, which the hybrid hasn't tested. With the Fermi level at the valence-band top, Mg on Zn's site and a distant vacancy of Mg together cost 0.7 eV less, so there this vacancy may turn into such a pair.", "HSE06 often makes so wide a gap too narrow, by a few tenths of an eV or, in the widest, by over 2 eV, so levels may lie further from one edge or both than is given, and one just inside the true gap may be missed.", "Separate calculations, on this crystal or similar ones, suggest that, at a charge of +4, +2 or 0, the vacancy may have a lower structure than this search found. So the values that this is estimated to change most aren't given, and others may be off by some tenths of an eV. The other values and notes are for the structures that were found, which may persist behind a barrier that wasn't calculated."]}, "run_times": {"this_property": ["Our DFT code, r²SCAN single point (8 atoms, 75 k-points): 6 s on 4 vCPUs (AMD EPYC).", "Our DFT code, HSE06 single point (8 atoms, 75 k-points): 24 s on 16 vCPUs (AMD EPYC).", "Our DFT code, r²SCAN single point with band energies (8 atoms, 147 k-points, bands at 4 k-points): 8 s on 4 vCPUs (AMD EPYC).", "Our DFT code, r²SCAN DFPT Γ-point phonons, permittivity and Born charges with their ground state (8 atoms, 5×5×5 k-mesh, further k-points of its own for the field's response): 35 s on 16 vCPUs (AMD EPYC).", "pydefect, finite-size charge corrections, 52 runs: 2 to 5 s each on 4 vCPUs (AMD EPYC), summing to 2.4 min.", "Its runs, timed or not, include those on the perfect crystal, and the semilocal search for the defect's structures."]}}